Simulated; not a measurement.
{"property": "migration barrier of a dopant or an impurity", "host": "InGaZnO4", "host_structure": "ordered crystalline", "guest": "Ti", "defect": "interstitial Ti", "charge": 4, "unpaired_electrons": 0, "choice_of_charge": "A rough first look in r²SCAN tried the charges +4, +3 and +2. This one was taken as the lowest of those over part of the gap. It needn't be the stable one at a given Fermi level.", "definition": "The highest point of the lowest path that was found on which the guest can travel without end in at least one direction, counted from the defect's lowest form (a form is a relaxed local minimum), at a fixed charge and spin. As for diffusion in equilibrium, the path needn't pass through that form, though a guest that starts there has to get out of it first. The guest may take a host atom's site while that atom stays beside it (within 3.3 Å for the lowest form, unless the path has a lower one, and about 4.6 Å on the way, or 0.3 Å more in the larger cell). It leaves out the energy to form the defect, and any trapping at others.", "method": "Plane-wave PAW DFT in our DFT code, on the host's r²SCAN lattice, with the supercell fixed and all atoms free. Forms were relaxed from many starts and joined by climbing-image elastic bands, in r²SCAN at 420 eV, in 84 sites with one mean-value k-point. The search then went on from its low forms and hops in 252 sites with one mean-value k-point. In all it took 213 relaxations and 149 bands in r²SCAN. r²SCAN's barrier is from single points on the deciding structures, at 520 eV with 2×2×2 k-points. HSE06's adds to each of those the change from r²SCAN to HSE06 in the 84-site cell, where both relaxed the forms and the bands. HSE06 had no search of its own. The barrier has no spin polarisation. Single points at 420 eV, with the searches' k-points, then tested the lowest form and the highest saddle against r²SCAN's triplet and, if that lay under 2.5 eV above, against a start with opposite spins. Warnings about magnetism can come from those. A charged cell has a uniform background, and no correction, which would nearly cancel in a barrier. There is no zero-point, thermal, spin–orbit or added dispersion term.", "known_errors": "Against measured barriers of interstitials, r²SCAN missed 13 in covalent semiconductors, mostly silicon, by 0.11 eV on average (at worst 0.75 too low); 5 of H, Li and He in TiO₂, SnO₂ and In₂O₃ by 0.42 eV on average (at worst 1.15 too low); and 10 loosely measured ones, most in nitrides, by 0.43 eV on average (at worst 1.15 too low). HSE06 did about as well. None was of a halogen or in HfO₂, ZrO₂ or Al₂O₃, and a measured barrier can include trapping or be along a harder direction. The search can miss a lower form or path. A second one, with other random starts and twice the effort, moved 3 of 97 barriers by over 0.1 eV. VASP, on the same structures, came within 0.02 eV of 18 r²SCAN barriers of closed-shell defects in hosts with a gap, on average, and 0.11 at worst.", "doubts": ["Some of these results are doubtful; see the notes after them."], "migration_barrier_eV": {"r2SCAN": 1.7, "HSE06": 1.54}, "r2SCAN_barrier_is_for_travel": "along [0 1 0]", "directions": {"about": "These are r²SCAN's as relaxed, and those by extent count from form A. Directions and planes are in the conventional cell, and stand for their equivalents, which together may span more dimensions than one path does. All but the lowest had a lighter search, and so are upper bounds.", "r2SCAN_barriers_by_extent_of_travel_eV": {"along [0 1 0]": 1.71, "within the (0 0 1) plane": 2.4, "in all three dimensions": 2.8}, "if_it_never_rests_on_a_host_site": {"r2SCAN_barrier_eV": 1.13, "from_a_form_whose_r2SCAN_energy_is_eV": 0.58, "which_is": "Ti between the sites. Nearest to the guest are 5 O at 1.80 to 2.11 Å."}}, "path": {"about": "Structures and energies here are r²SCAN's as relaxed, before the final single points, and energies count from form A. A letter stands for all of a form's copies by symmetry, and a hop may be taken either way. Up to five of the lowest forms are listed, with those on the path. Other atoms than those named may lie well off their sites.", "forms": {"A": {"r2SCAN_energy_eV": 0.0, "is": "Ti on a site of Zn, with a displaced Zn atom 2.8 Å from it. Nearest to the guest are 5 O at 1.79 to 2.13 Å."}, "B": {"r2SCAN_energy_eV": 0.09, "is": "Ti on a site of Zn, with a displaced Zn atom 2.8 Å from it. Nearest to the guest are 5 O at 1.80 to 2.12 Å."}, "C": {"r2SCAN_energy_eV": 0.32, "is": "Ti on a site of Ga, with a displaced Ga atom 2.8 Å from it. Nearest to the guest are 5 O at 1.81 to 2.07 Å."}, "D": {"r2SCAN_energy_eV": 0.4, "is": "Ti on a site of Zn, with a displaced Zn atom 2.6 Å from it. Nearest to the guest are 4 O at 1.84 to 1.90 Å and 1 O at 2.15 Å."}, "E": {"r2SCAN_energy_eV": 0.43, "is": "Ti on a site of Zn, with a displaced Zn atom 2.6 Å from it. Nearest to the guest are 5 O at 1.82 to 2.11 Å."}, "F": {"r2SCAN_energy_eV": 0.58, "is": "Ti between the sites. Nearest to the guest are 5 O at 1.80 to 2.11 Å."}, "G": {"r2SCAN_energy_eV": 1.01, "is": "Ti between the sites. Nearest to the guest are 4 O at 1.80 to 1.81 Å."}}, "hops": [{"hop": 1, "between": ["F", "G"], "largest_moves": "Ti by 1.8 Å", "r2SCAN_energies_along_it_eV": [0.58, 0.8, 1.13, 1.71, 1.39, 1.14, 1.07, 1.01], "is_the_highest": true}], "a_sequence_of_hops_that_repeats": [1, 1], "at_the_highest_saddle": "Nearest to the guest are 6 O at 1.83 to 2.20 Å.", "r2SCAN_top_of_the_lowest_path_found_that_passes_through_A_as_relaxed_eV": 2.25}, "r2SCAN_as_relaxed_by_sites_in_the_supercell_eV": {"84": 1.53, "252": 1.71, "84, for the larger cell's form and saddle": 1.49}, "structures": {"about": "The cells are the host's r²SCAN ones. The atoms are those within 4.5 Å of the guest, in Å from it, as r²SCAN relaxed them. The saddle needn't lie beside the lowest form.", "space_group": "P2/m (10)", "conventional_cell_ang": [[5.758, 0.0, 0.0], [0.0, 3.296, 0.0], [-2.003, 0.0, 8.598]], "supercell_ang": [[7.76, 9.887, -8.598], [7.76, -9.887, -8.598], [-9.513, 9.887, -8.598]], "lowest_form": ["Ti 0.00 0.00 0.00", "O -0.96 -1.51 0.08", "O 1.85 0.03 0.14", "O -1.02 1.59 0.19", "O -0.01 0.15 -1.92", "O -0.13 0.05 2.13", "Zn -1.05 1.87 -1.74", "Zn 1.92 0.05 2.61", "Ga -1.01 -1.61 2.64", "Ga -1.02 1.72 2.60", "Zn 0.03 -3.31 -0.10", "Ga -2.92 -1.60 -0.01", "Ga 2.92 -1.65 -0.01", "Ga 2.92 1.74 0.00", "Ga -3.05 1.70 0.15", "Zn 0.10 3.55 0.06", "In -0.96 -1.61 -3.07", "In 1.98 0.06 -3.08", "O -2.86 -1.55 -1.94", "O 2.86 -1.57 -1.93", "O -2.77 -1.58 2.07", "O 1.97 -3.26 0.19", "O 0.04 -3.21 -2.06", "O 2.85 1.69 -1.92", "O -3.84 0.02 0.24", "O -0.12 -3.18 2.18", "O -2.94 1.71 -1.85", "O 2.88 -1.56 2.09", "O 2.87 1.67 2.08", "O -2.82 1.70 2.12", "O 0.04 3.38 -2.01", "O 2.01 3.38 0.19", "O -0.13 3.32 2.18"], "highest_saddle": ["Ti 0.00 0.00 0.00", "O 1.54 0.97 -0.21", "O 0.18 -0.52 1.78", "O -1.71 -0.85 -0.08", "O -1.06 1.82 0.00", "O -0.41 0.55 -2.07", "O 1.08 -1.87 -0.42", "Zn 1.55 1.10 1.95", "Ga -1.76 -0.81 1.98", "In 0.67 -1.20 -2.42", "In -2.53 0.83 -1.38", "In 0.52 2.53 -1.57", "Zn 1.31 -2.34 1.66", "Ga -1.47 2.43 1.85", "O -2.54 0.87 2.09", "O 0.38 2.59 2.19", "O -0.72 -2.70 -2.49", "In 3.43 0.90 -1.29", "O 2.67 -0.74 -2.58", "In -2.53 -2.48 -1.33", "O 3.43 0.90 1.97", "O -2.52 -2.48 2.04", "O -1.47 -0.79 3.93", "O 2.50 2.48 -2.41", "O -3.42 -0.81 -2.44", "In 0.34 -4.09 -1.24", "O 1.25 0.85 4.02", "In 3.37 -2.37 -1.27", "O -1.56 -4.05 -0.17", "O 4.29 -0.75 -0.18", "O 1.38 4.12 -0.36", "O 0.33 -3.97 1.94", "O 3.26 -2.38 1.84", "O -4.36 0.89 -0.30", "Ga 0.33 -0.74 4.41"]}, "notes_on_the_results": {"doubts": ["In r²SCAN a form with the displaced host atom further from the guest, or the host further rearranged, lies up to 0.9 eV below the lowest compact form. It isn't the zero here, so the barrier may be too low by that much, or the defect may break up before it travels."]}, "warnings_in_any_run_including_those_set_aside": {"cutoff_below_recommended": "The cutoff of 420 eV is below the recommended 500 eV.", "changed_orbitals": "An atom's p, d or f electrons moved to other orbitals or atoms between two SCF runs.", "lost_moment": "An atom or the cell lost its initial magnetic moment.", "changed_spin": "The magnetic moment of an atom or the cell changed by 0.3 Bohr magnetons between two SCF runs.", "neb_end_point": "The last end point is at least 0.263 eV higher than another geometry on the same side of the energy maximum, so the barrier from this end point is underestimated.", "no_starting_moments": "The calculation may have missed a lower-energy magnetic state."}, "run_times": ["a first look at one charge, with several r²SCAN relaxations side by side, in our DFT code (85 atoms): 350 s on 16 vCPUs (AMD EPYC).", "a stretch of the search, which is many r²SCAN relaxations and elastic bands, in our DFT code, 6 runs (85 to 253 atoms): 536 to 6,537 s each on 16 vCPUs (AMD EPYC).", "r²SCAN single point, in our DFT code, 2 runs (85 atoms): 20 to 27 s each on 16 vCPUs (AMD EPYC).", "r²SCAN single point, at the higher cutoff and on the finer mesh, in our DFT code, 3 runs (253 atoms): 228 to 287 s each on 16 vCPUs (AMD EPYC).", "relaxations in r²SCAN and then in HSE06, in our DFT code, 2 runs (85 atoms): 72 to 81 s each on 16 vCPUs (AMD EPYC).", "elastic bands in r²SCAN and then in HSE06, with their ends' relaxations, in our DFT code (85 atoms): 458 s on 16 vCPUs (AMD EPYC).", "HSE06 single point, in our DFT code (85 atoms): 63 s on 16 vCPUs (AMD EPYC).", "r²SCAN single points that test a closed shell against spin-polarised states, in our DFT code (253 atoms): 649 s on 16 vCPUs (AMD EPYC).", "r²SCAN and HSE06 single points that test a closed shell against spin-polarised states, in our DFT code, 2 runs (85 atoms): 183 to 431 s each on 16 vCPUs (AMD EPYC)."]}